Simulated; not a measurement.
{"formula": "Ba2EuNpO6", "space_group": "P2_1/c", "property": "relaxed structure and formation energy", "method": {"name": "r²SCAN", "program": "dft", "known_error": "On compounds of Pa to Cm in our tests, with or without rVV10, it missed over 50 measured formation enthalpies by 0.07 to 0.08 eV per atom and 147 volumes by 2.2% on average."}, "notes": ["A learned potential took the relaxation's first steps, and DFT finished it. No distortion of lower symmetry was looked for, except any that an order of spins or orbitals brings, so the crystal may be unstable against one.", "The values with spin–orbit coupling rest on a further run, with no atom moved and the spins started along c. All the others leave it out. With Pa to Cm we haven't tested the coupling's effect on the formation energy against measurement, and it can differ much between functionals and between programs.", "The hull is built from a list of measured and predicted phases of these elements, in the same method. Most of those were relaxed by a learned potential and then loosely by DFT, which in a few left the potential's cell as it was.", "In our tests the cohesive energies of Th to Cm missed by up to 1 eV per atom.", "A label such as O1 counts that element's sites, in the structure's order.", "Through its 9 O, Ba shares faces with 1 Eu and 1 Np, edges with 6 Ba, 3 Eu and 3 Np, and corners with 6 Ba. Through its 6 O, Eu shares faces with 2 Ba, edges with 6 Ba, and corners with 6 Np. Through its 6 O, Np shares faces with 2 Ba, edges with 6 Ba, and corners with 6 Eu.", "Our list of phases has no other structure of this formula, so none was compared.", "r²SCAN can make the volume of a compound of divalent Eu 5% too small. It also binds trivalent Eu too weakly, by about 0.6 eV for each Eu atom beyond its usual error, in our test against measurement.", "A partly filled 5f shell has several states in r²SCAN, and a calculation can end in one that is up to 0.1 eV per atom above the lowest, with another gap and another ranking of the magnetic orders.", "The moments on neptunium are the spins alone, without the orbital moment, which opposes the spin and is usually as large or larger. The real moments on neptunium, and their order, may be quite different, or they may vanish.", "Neptunium has no stable isotope, so this crystal is radioactive.", "r²SCAN can give a metal moments that are too large, or that the real one lacks, and can choose the wrong order."], "caution": "Some of these results are doubtful; see the notes after them.", "structure": {"cell": {"a": 6.211, "b": 6.197, "c": 10.706, "beta": 125.12}, "sites": [["Ba", "4e", 0.2562, 0.0234, 0.7504], ["Eu", "2a", 0, 0, 0], ["Np", "2d", 0.5, 0, 0.5], ["O", "4e", 0.1873, 0.0154, 0.2637], ["O", "4e", 0.2771, 0.7068, 0.0398], ["O", "4e", 0.3384, 0.2343, 0.0417]], "relaxed_in": "r²SCAN", "before_relaxation": {"source": "a guess, made by putting other elements into another crystal's structure, and relaxing or resizing it with learned potentials", "space_group": "P2_1/c", "cell": {"a": 6.19, "b": 6.196, "c": 10.68, "beta": 125.17}, "sites": [["Ba", "4e", 0.2567, 0.0255, 0.7495], ["Eu", "2a", 0, 0, 0], ["Np", "2d", 0.5, 0, 0.5], ["O", "4e", 0.189, 0.0207, 0.2658], ["O", "4e", 0.2761, 0.7064, 0.039], ["O", "4e", 0.3399, 0.2352, 0.0445]]}}, "values": {"formation_energy_eV_per_atom": -3.291, "energy_above_hull_meV_per_atom": 0, "cohesive_energy_eV_per_atom": 6.06, "band_gap_eV": 0.0, "states_at_fermi_level_per_eV_per_atom": 0.4, "unenhanced_sommerfeld_coefficient_mJ_per_K2_per_mol_of_atoms": 0.94, "density_g_per_cm3": 7.49, "volume_Å3_per_atom": 16.85, "magnetic_order": "ferromagnetic", "kind_of_order_is_decided_in_this_method": true, "net_moment_μB_per_formula_unit": 8.0, "formation_energy_with_spin_orbit_eV_per_atom": -3.313, "band_gap_with_spin_orbit_eV": 0.0, "states_at_fermi_level_with_spin_orbit_per_eV_per_atom": 0.97, "dimensions_of_bonding": 3, "is_polar": false, "nearest_neighbours_Å": {"Np–O": 2.1, "Eu–O": 2.36, "Ba–O": 2.68}, "neighbours": {"Ba": "9 O at 2.68 to 3.38 Å [3 more O at 3.55 to 3.65 Å]", "Eu": "6 O (2 at 2.36, 2 at 2.37 and 2 at 2.38 Å) [EuO₆ octahedron]", "Np": "6 O (2 at 2.10, 2 at 2.11 and 2 at 2.13 Å) [NpO₆ octahedron]", "O1": "1 Np at 2.13 Å, 1 Eu at 2.36 Å and 3 Ba (1 at 2.68, 1 at 2.91 and 1 at 3.38 Å)", "O2": "1 Np at 2.10 Å, 1 Eu at 2.37 Å and 3 Ba (1 at 2.73, 1 at 2.96 and 1 at 3.17 Å)", "O3": "1 Np at 2.11 Å, 1 Eu at 2.38 Å and 3 Ba (1 at 2.72, 1 at 2.97 and 1 at 3.14 Å)"}, "shortest_distances_of_other_pairs_Å": {"Ba–Np": 3.67, "Ba–Eu": 3.68}, "lowest_mixture_of_other_formulas": [{"formula": "Ba3NpO6", "space_group": "P2_1/c", "share_of_atoms": 0.667, "formation_energy_eV_per_atom": -3.199, "structure_is_from": "our own calculations"}, {"formula": "Eu3NpO6", "space_group": "R-3", "share_of_atoms": 0.333, "formation_energy_eV_per_atom": -3.372, "structure_is_by_analogy": true}], "energy_above_that_mixture_meV_per_atom": -35}, "notes_on_the_results": {"notes": ["The states at the Fermi level are averaged over about 0.1 eV. Its bands overlap so little that this average may be what gives it most of them, so they and the Sommerfeld coefficient are only rough.", "The formation energy is relative to bcc Ba, distorted bcc Eu (antiferromagnetic in r²SCAN), α-Np and O₂ molecules.", "The relaxed crystal is itself among the listed phases, one built by analogy with a form of Ba₂SrUO₆.", "Its Eu has a moment of about 6 μB, which marks it as trivalent, or nearly so. The real trivalent ion has no moment in its ground state, since its orbital moment, which is left out here, cancels its spin. r²SCAN also puts its one empty majority-spin 4f level at or just above the Fermi level, which closes any real gap or makes it far too narrow.", "Any gap is under 0.05 eV, as the valence and conduction bands touch or nearly do. r²SCAN puts europium's filled 4f states too high, which often closes a gap, and then makes its magnetic order unreliable. In that functional the crystal's electrons nearly fill whole bands, so the real one may well be a semiconductor. r²SCAN puts the filled 5f levels of neptunium too high and the empty ones too low, which can close a gap, and then makes its magnetic order unreliable. Such salts are usually insulators, so the real crystal may well have a gap.", "Spin–orbit coupling's change in the states at the Fermi level is so large that it may come from a sharp peak in the density of states, and is then unreliable."]}, "run_times": {"relaxation_and_ground_state": ["The learned potential PET-OMat, first guess at the structure, which DFT may not use (20 atoms): 10 s on 4 vCPUs (Intel Xeon).", "r²SCAN single point (20 atoms, 36 k-points, spin-polarised): 12 min on 4 vCPUs (Intel Xeon).", "r²SCAN single point, 39 runs (spin-polarised): from 45 s (20 atoms, 60 k-points, light settings) to 23 min (40 atoms, 32 k-points, light settings) on 16 vCPUs, summing to 5.2 h.", "r²SCAN single point, 3 runs (spin-polarised): from 7.1 min (20 atoms, 280 k-points) to 2.4 h (40 atoms, 128 k-points) on 32 vCPUs (Intel Xeon), summing to 2.9 h.", "r²SCAN relaxation, with its SCF unconverged, 6 runs (spin-polarised): from 2.6 min (20 atoms, 60 k-points) to 33 min (40 atoms, 128 k-points) on 16 vCPUs, summing to 72 min.", "r²SCAN relaxation, 2 runs (20 atoms, spin-polarised): 3.8 min (120 k-points, 2 steps) and 15 min (60 k-points, 7 steps) on 16 vCPUs (AMD EPYC).", "r²SCAN relaxation, 3 runs (40 atoms, spin-polarised): from 35 min (60 k-points, 6 steps) to 3.1 h (54 k-points, 13 steps) on 32 vCPUs (Intel Xeon), summing to 4.9 h.", "r²SCAN single point, with its SCF unconverged, 3 runs (40 atoms, spin-polarised): from 8.6 min to 36 min (both of those: 128 k-points) on 16 vCPUs, summing to 65 min.", "r²SCAN relaxation, out of memory (40 atoms, 128 k-points, spin-polarised): 10 s on 32 vCPUs (Intel Xeon).", "r²SCAN single point with band energies (20 atoms, 256 k-points, bands at 209 k-points, spin-polarised): 4.8 min on 32 vCPUs (Intel Xeon).", "r²SCAN single point with band energies, 2 runs (20 atoms, 256 k-points, spin-polarised): 5.9 min (bands at 46 k-points) and 6.8 min (bands at 15 k-points) on 16 vCPUs (Intel Xeon).", "r²SCAN single point with density of states (20 atoms, 75 k-points, 600-point k-mesh for the density of states, spin-polarised): 6.0 min on 16 vCPUs (Intel Xeon).", "r²SCAN+SOC single point with density of states, with its SCF unconverged (20 atoms, 75 k-points, 600-point k-mesh for the density of states): 45 min on 16 vCPUs (AMD EPYC).", "r²SCAN+SOC single point with density of states (20 atoms, 75 k-points, 600-point k-mesh for the density of states): 31 min on 32 vCPUs (Intel Xeon).", "Together these used 413 vCPU-hours."]}}